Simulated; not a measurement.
{"formula": "Sr4Al6WO16", "space_group": "I-43m", "property": "second-order optical susceptibility", "method": {"name": "r²SCAN perturbation theory to third order, for the electrons at low frequency with the ions held", "program": "The DFT code, with our own scripts for the figures over directions", "known_error": "In our tests on 17 crystals with gaps over 1.5 eV in r²SCAN, a main entry was typically 15% from the one measured with infrared light and at worst 3 times it, in NaNO₂, and small entries were far rougher."}, "notes": ["The response has local fields but no excitons, and keeps r²SCAN's own gap, which is about 4.2 eV on its k-mesh, though a mesh can miss the band edges.", "d is half of χ⁽²⁾, in Voigt's notation with x, y and z along a, b and c. Symmetry, and Kleinman's at low frequency, gives the entries that aren't listed, and all change sign in the inverted crystal.", "A powder's d is Kurtz and Perry's root mean square over orientations, which ignores phase matching. The largest d is a size, without its sign.", "Miller's ratio is the powder's d over the cube of the mean linear susceptibility.", "A direction in square brackets is a lattice vector's.", "The values leave out spin–orbit coupling.", "The remaining notes are on the crystal's structure and ground state.", "In a wide-gap oxide of Ti, V, Nb, Ta, Mo or W, the gap in r²SCAN is typically 0 to 15% below the measured edge of absorption, by our tests."], "caution": "Some of these results are doubtful; see the notes after them.", "structure": {"cell": {"a": 9.533}, "sites": [["Sr", "8c", 0.2469, 0.2469, 0.2469], ["Al", "12d", 0.25, 0.5, 0], ["W", "2a", 0, 0, 0], ["O", "8c", 0.3927, 0.3927, 0.3927], ["O", "24g", 0.1583, 0.1583, 0.4965]], "relaxed_in": "r²SCAN", "starting_structure": "a calculated one from the Materials Project"}, "values": {"powder_d_pm_per_V": 0.18, "largest_d_with_pump_and_harmonic_polarised_alike_pm_per_V": 0.25, "light_polarised_for_that_d": "along [111]", "d_pm_per_V": {"d14": 0.21}, "refractive_index": 1.614, "miller_ratio_pm_per_V": 0.044}, "ground_state": {"method": "r²SCAN", "program": "dft", "energy_above_hull_meV_per_atom": 22, "magnetic_order": "none"}, "notes_on_the_results": {"notes": ["A vibration at Γ is imaginary, at 69i cm⁻¹, so in r²SCAN the crystal would distort, unless zero-point motion or heat holds it. The values are for the structure as it stands."]}, "run_times": {"this_property": ["r²SCAN DFPT Raman tensors and χ⁽²⁾ with their ground state (27 atoms, 2×2×2 k-mesh, 3×3×3 k-mesh for the density and further k-points of its own for the field's response): 48 s on 16 vCPUs (AMD EPYC)."]}}